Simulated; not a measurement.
{"film": "Ni", "face": "Ni(111)", "precursor": "NiCl2", "co_reactants": ["CH3OH"], "about": "A calculated cycle of thermal atomic layer deposition (ALD), in growth on one face of the film itself, so it says nothing of nucleation on another material. Its values are calculated, and use a measurement only where they say so. The precursor and the process may never have been tried, and volatility wasn't calculated. * marks an adsorbed species, (g) a gas and (s) a solid. Formulas show which atoms are joined, and no multiple bonds.", "caveat": "In rev-vdW-DF2's tests of this slab with Cl, CO and an adatom, a finer k-mesh than the energies' moved an energy of adsorption by up to 0.01 eV (0.8%), a wider cell (where the site was the same) by 0.007 eV (0.4%), and more held layers by 0.01 eV (0.6%), where the percentages are of those energies' mean size. r²SCAN+rVV10 makes the clean slab a stronger magnet than rev-vdW-DF2 does (0.81 μB an atom against 0.65), and can stand apart on it: counted from CH₄ and H₂, it puts a C atom 0.48 eV higher, against at most 0.13 on the pure metals without spin.", "series": ["Thermal ALD on Ni(111) with CH3OH, in which the metal's precursor changes", "Thermal ALD on Ni(111) from NiCl2, in which the co-reactant changes", "Thermal ALD from NiCl2 and CH3OH, in which the film or its face changes"], "conditions": "NiCl2 at 10 Pa for 2 s, then CH3OH at 100 Pa for 10 s, each followed by 5 s in vacuum. Single NiCl2 units are in equilibrium with larger molecules, which are taken to land as such units with no barrier.", "method": {"slab": "The slab was cut from the crystal at rev-vdW-DF2's lattice (a = 3.497 Å), and is 6.1 Å thick, with its lowest 50% of atoms held. It's a magnet in rev-vdW-DF2, with up to 0.7 μB on an atom, and the learned potentials that proposed its structures take no spin.", "dft": "Plane-wave PAW DFT in our DFT code. Each adsorbed fragment and each step was calculated alone on a slab about 11 to 14 Å wide. Learned potentials proposed poses and paths, and rev-vdW-DF2 gave the structures and the adsorbates' harmonic vibrations. r²SCAN+rVV10, optB88-vdW and RPBE are single points on those. optB88-vdW is close kin to rev-vdW-DF2, so their agreement shows little. RPBE has no dispersion, and can leave a molecule unbound on those structures, which acts as a false barrier to its landing, so its kinetics means little for bulky precursors.", "network": "The steps were listed by rule: the loss of each ligand, the scissions of small fragments, chosen transfers of H and of ligands, and the ways to volatile products. A step outside that list may be faster. A metal complex or silane that any of our cycles doses is taken only in the pose in which it lands, even where a step makes it on the face. Some have a form that is lower by 0.2 to about 2 eV, so such a step can be far too slow. No step here joins C* to C2*, which can matter. ", "rates": "Harmonic transition-state theory, on the adsorbates' own modes less a saddle's lowest, with those under 50 cm⁻¹ raised to that, and ideal gases with their full entropy. There's no tunnelling, and equivalent paths count once. Diffusion and a molecule's landing in its adsorbed state are assumed to have no barrier. An atom joins or leaves a solid, with no barrier, as a bare adatom. On a flat face a lone one usually lies well above the solid, so the last ligand may leave more easily at a real step or island. A metal atom can also do so with one of the face's O, as at a kink, and in a further run with one halogen. Either can give etching, which may or may not be real. Where DFT's layers of a compound film's own elements, or of Al or Zn, gather into islands, atoms also pass straight between those and the solids, which can speed etching as well as growth, though a step's values are a lone adatom's. Other atoms first have to leave theirs.", "simulation": "Our own mean-field rate equations, with 15 sites a nm² and nothing fitted to measurements, ran from the clean face for up to 100 cycles. Residues can go on building up for thousands, so even a growth that isn't marked as still changing may later fall, or stop. By-products never return, one with a metal, Si or B but no C or H leaves no faster than its vapour pressure in that functional allows (where it isn't also a reactant, and the calculated solids and 100 Pa of O2 can make it up; RPBE's is often many powers of ten above the others', and can give false etching), and the face keeps its structure. In a cycle, residues stay on top and block the face, and a solid that their chemical potentials favour is only noted. The precursor was also run by itself, on the steps that all its cycles on this face share, and once more with its metal's carbides, nitrides, oxides and phosphides free to grow and one atomic layer of the film within reach. Any carbon of its own can also become graphite, with no barrier, in a third such run, and in no other. In those three its own O, and its N except on a nitride, are crowded as its other fragments are. No other solid has a surface of its own, so the model can miss the growth of an oxide that ends a real window. The cycles ended sooner only where they repeated exactly, or were very slow to integrate. Any others are marked as still changing if their deposit varied by over 5% plus 0.005 atoms a nm² in the last 30, unless they swing. A swing's mean can depend on the time steps. Bare foreign adatoms that are under 1e-20 a site name no solid, unless the face also holds islands of them, or bare carbon chains.", "crowding": "A fragment's binding weakens as in DFT's layers of it, or of one with the same two or more atoms other than H, and steeply beyond the densest, which a small cell can make too sharp for a large ligand. Any other, and NH3, is raised by the layer's spreading pressure times its van der Waals footprint, and if it's volatile by at most its binding. Any attraction in DFT's layers is left out, unless single atoms gather into islands. A gas with a calculated vapour pressure counts as volatile above 1e-4 Pa, a sharp switch that can itself start or stop the growth. Only this cycle's own layers lend their curves, so another cycle on this face may crowd the same fragment differently. A molecule that may lie on top of the layer takes almost no room, so one that evaporates slowly can pile up past a layer. A metal complex's saddle is raised as its reactants are, and any other by the mean of its two sides. There are no hydrogen bonds between unlike species, so NH3 and H2O are hindered too much. In 5678 of our rev-vdW-DF2 calculations of a fragment or a saddle in a layer of another, made after this rule was chosen, the mean rise was 0.52 eV, and 0.80 eV by this rule, whose mean error was 0.50 eV (77% of the rises' mean size). 40% of those layers were of O, CO, Cl or F, and 75% on pure metals. A full layer can jam, since a step's products need their whole size in it, which can give a false lack of growth. Growth can be very sensitive to those sizes: making one residue 7% smaller cut one cycle's a hundredfold, and giving fragments that differ only in H their own sizes, in place of one, moved some onsets by over 200 K, in several functionals alike. The model also assumes that H crowds only H, that bare metal atoms crowd only each other, that a co-reactant's own O, N, halogen, Si, B, Al or Zn species crowd only each other (but for O beside a halide or oxide precursor), and that all the rest crowd each other. In DFT's layers those groups do crowd each other. The assumption stands in for a real layer's defects and for reactions on top of it, so the groups' amounts can add up to more than a real face holds. One further run has a single group."}, "checks_against_measurements": ["This model missed our pass mark against published processes (70% of each outcome right, and temperatures within 50 K, better than guessing their median and 75% in order). So did an earlier version, whose cases guided its changes. It ran at its own doses, on flat faces, and is fitted to no case, but wasn't built blind to any. Growth counted, self-limited or not, at any temperature that the paper tried, unless one foreign solid stayed favoured. The figures are rev-vdW-DF2's. Its new cases are too few for a pass. Of 6 processes that grew the metal, it grew it in 3, but all of those are just old cases with one more dose. In 6 that grew an oxide or a nitride, it grew no metal, but nothing else either. For 7 precursors, its temperatures of decomposition were a mean 219 K from the published ones (42% of the absolute temperature; +162 K with its sign), or 120 K (23%; +40 K) if their carbon can become graphite, against 85 K for guessing their median. Many of the published ones are only upper bounds, and one is disputed. On the old cases, which are no test of the changes, it grew the metal in 19 of the 24 that did (RPBE in 4, and rev-vdW-DF2 in 2 if every adsorbate crowds every other), and wrongly in 3 of the 11 that didn't. It was off by 78 K (16%; +58 K) in 18 lowest reported temperatures of growth, against 47 K for guessing, and by 267 K (50%; +255 K) in 8 of decomposition, or 126 K (24%; +37 K) with graphite, against 86 K. Temperatures outside 50 to 650 °C count as those ends, and without graphite 9 of the 15 precursors didn't decompose below 650 °C. Most of the processes that grew the metal burn the ligands of Ru, Rh or Ir, and none confirms the model's growth from a chloride, or of a silicide or an aluminide.", "The model also missed our pass mark on published processes for Co, Cu, Ni, Pt, W and four nitrides, with no silicide or aluminide among them. They were listed beforehand, but the model was then changed after runs on closely related cycles, and a few weren't calculated. In rev-vdW-DF2 it grew the metal in 13 of 15 that did (7 if every adsorbate crowds every other, and 4 in RPBE), though two of those were only a Cu precursor's own decomposition. The count stayed at 13 until more of nitrogen's steps were added, which made it 14, but that came after these results had been seen, so the gain is no test. It grew the metal in just 2 of 12 more that had been set aside as poorer tests. It grew a conducting nitride in 2 of 10 that did, and only from 450 °C. Of 28 that gave an oxide, another nitride or nothing, it wrongly grew the conductor in 11 (4 with that crowding), and nothing in 14. With O₂ or O₃ as the only co-reactant, all 12 processes of Co, Cu, Ni and W really gave oxides, but it gave the metal in 7. It was off by a mean 122 K (23% of the absolute temperature; +89 K with its sign) in 11 lowest reported temperatures of growth, most of all on the nitrides, against 79 K for guessing their median. In 11 temperatures of decomposition, many only bounds and none on Cu or Ni, it was off by 264 K (51%; +264 K), or 135 K (26%; +84 K) with graphite, against 66 K. Those figures count as 650 °C the 2 that didn't grow below that, and the 7 that didn't decompose (1 with graphite).", "Against the tabulated enthalpies of 26 whole reactions of 12 precursors (halides, carbonyls and RuO₄), for each molecule of precursor, the mean absolute error was 1.57 eV (47% of the mean size) in rev-vdW-DF2, 1.59 (47%) in r²SCAN+rVV10, 1.94 (57%) in optB88-vdW and 1.76 (52%) in RPBE. Every one was too far uphill in every method, so the methods' spread doesn't show this error. VASP repeated three of them in all but RPBE, and was a further 0.05 to 0.36 eV uphill (2% to 13% of the error). In rev-vdW-DF2, 93 differences between them of over 0.3 eV (5.1 on average) were 15% off, and 95% had the right sign. So rev-vdW-DF2 missed our pass mark (0.5 eV and 15%). For 3 that burn two precursors' ligands, the mean absolute error was 5.53 eV (8.9% of the mean size) in rev-vdW-DF2, 4.46 (7.1%) in r²SCAN+rVV10, 5.67 (9.1%) in optB88-vdW and 4.88 (7.8%) in RPBE. So rev-vdW-DF2 missed our pass mark (the same).", "Against 15 barriers of small molecules on Ru, Rh, Ir and NiAl, derived from measurements (three are those of functionals that match molecular beams, one of them RPBE), the mean absolute error was 0.41 eV (46% of the mean size) in rev-vdW-DF2, 0.50 (55%) in r²SCAN+rVV10, 0.35 (39%) in optB88-vdW and 0.16 (18%) in RPBE. On average rev-vdW-DF2 put the 7 from the gas 0.56 eV (77%) too low, the 5 splittings on the surface 0.29 eV (31%) too low and the 3 recombinations 0.28 eV (22%) too high. In rev-vdW-DF2, 29 differences between them of over 0.2 eV (0.87 on average) were 58% off, and 86% had the right sign. So rev-vdW-DF2 missed our pass mark (0.2 eV and 25%, with differences under 50% off and 85% right in sign). RPBE met it. Trends between faces are barely tested. No measured case had a halogen, a precursor or a large ligand, or was on Mo or a silicide.", "Against 9 binding energies of H, O and small molecules on Ru, Rh and Ir, derived from measurements, the mean absolute error was 0.33 eV (29% of the mean size) in rev-vdW-DF2, 0.49 (43%) in r²SCAN+rVV10, 0.33 (29%) in optB88-vdW and 0.29 (25%) in RPBE. In rev-vdW-DF2, all of them were too strong. RPBE's error is mostly that of NH₃ and two alkanes, which it binds too weakly or not at all. In rev-vdW-DF2, 7 differences between them of over 0.2 eV (0.61 on average) were 25% off, and 100% had the right sign. So rev-vdW-DF2 missed our pass mark (0.2 eV and 25%, with differences under 50% off and 85% right in sign). Trends between faces are barely tested. No measured case had a halogen, a precursor or a large ligand, or was on Mo or a compound."], "this_network": {"fragments": 39, "steps": {"with a saddle": 60, "with an estimated top": 3, "dropped, since a fragment of theirs falls apart by itself": 1}, "layers": 11}, "how_steps_are_given": "Each functional's list is the reaction energy and the barrier (electronic, in eV), and log10 of the rate constant per second at 200, 300 and 400 °C. All are for the bare face, and count from reactants that lie apart, so crowding changes them. A rate is the constant times each reactant's coverage, and a landing's is for one site at its dose's pressure. The bonds and the prefactor are rev-vdW-DF2's, and the prefactor goes with the electronic barrier at 300 °C. The lists of fastest steps rank only scissions, chosen transfers and desorption, and not additions or most other reverse steps, which may be faster.", "cycle": {"simulation": "rev-vdW-DF2's at 325 °C", "outcome": "unlimited growth", "its last cycle's balance for each Ni atom, to two figures, without traces but with side reactions, which an endless supply of gas can make huge": "0.045 [NiCl2]2(g) + 0.91 NiCl2(g) → Ni(s) + 0.99 Cl2(g)", "doubt": "For its gases to leave at 325 °C, the model's crowding has to weaken their binding: Cl2's by at least 2.4 eV. On a real face they may stay, or react in another way.", "route": "One closed route along that cycle's net flows, for one unit of Ni. Others run beside it, so its net reaction needn't be the balance. By rev-vdW-DF2's free energies, about 1e-3 Pa of each by-product would stop it, and the model lets none build up. On balance this route takes up no CH3OH.", "net": {"reaction": "NiCl2(g) → Ni(s) + Cl2(g)", "electronic energy, and free energy at 200, 300 and 400 °C with each gas at 1 bar, in eV": {"rev-vdW-DF2": [0.29, 0.48, 0.52, 0.56], "r²SCAN+rVV10": [0.85, 1.03, 1.07, 1.11], "optB88-vdW": [0.4, 0.59, 0.63, 0.67], "RPBE": [0.85, 1.04, 1.08, 1.12]}, "agreement": "The functionals agree on the sign at 300 °C, where they differ by up to 0.56 eV, or 68% of its mean size.", "by_other_methods": {"about": "Enthalpy at 298 K, partly from measurement. The gases and the solid's free atoms are in each method, in Gaussians, with rev-vdW-DF2's vibrations. The atoms condense by their elements' measured enthalpies of sublimation (CRC Handbook, 2000), and a compound forms from its elements in rev-vdW-DF2. It has no spin–orbit coupling, whose lowering of a heavy atom would put deposition further downhill. No rate or simulation uses it. Against the tabulated enthalpies of 12 reductions of gaseous halides and oxides by H₂, the mean absolute error was 0.46 eV (20% of the mean size) in ωB97M-V, 0.55 (23%) in ωB97M(2) and 0.35 (15%) in CCSD(T). So ωB97M-V missed our pass mark (0.5 eV and 15%). On the 26 reactions by which the slabs' methods were checked, the mean absolute error was 0.72 eV (21% of the mean size) in ωB97M-V, 0.85 (25%) in ωB97M(2) and 0.32 (9.4%) in CCSD(T). On the 3 that burn ligands, the mean absolute error was 1.68 eV (2.7% of the mean size) in ωB97M-V, 1.68 (2.7%) in ωB97M(2) and 0.32 (2.1%) in CCSD(T) (on the 1 that gave a value). No scored case had Rh or Ir. The double hybrid ωB97M(2) can break down on Ni and Co complexes: it gives 4.0 eV for Ni(CO)4 → Ni + 4 CO, over twice CCSD(T)'s 1.9. No scored case had Co.", "enthalpy_at_25_°C_eV": {"CCSD(T)": 0.78, "ωB97M-V": 0.69, "ωB97M(2)": 0.96}}}, "doses": [{"dose": "NiCl2", "sum": "NiCl2(g) → Ni(s) + Cl2(g)", "steps": [{"step": "NiCl2(g) → NiCl2*", "rev-vdW-DF2": [-3.18, 0.0, 3.4], "r²SCAN+rVV10": [0.0], "optB88-vdW": [-3.14, 0.0, 3.5], "RPBE": [-1.83, 0.0, 3.9]}, {"step": "NiCl2* → NiCl* + Cl*", "rev-vdW-DF2": [0.14, 0.32, 9.3, 9.8, 10.3], "r²SCAN+rVV10": [0.07, 0.27, 9.8, 10.3, 10.6], "optB88-vdW": [0.14, 0.32, 9.3, 9.9, 10.3], "RPBE": [0.12, 0.31, 9.4, 10.0, 10.4], "bonds_at_the_saddle": "Ni–Cl 2.81 Å", "log10_prefactor": 12.7}, {"step": "NiCl* → Ni* + Cl*", "rev-vdW-DF2": [0.01, 0.23, 9.9, 10.4, 10.7], "r²SCAN+rVV10": [-0.02, 0.14, 10.9, 11.2, 11.4], "optB88-vdW": [0.05, 0.28, 9.5, 10.0, 10.4], "RPBE": [0.12, 0.37, 8.5, 9.1, 9.6], "bonds_at_the_saddle": "Ni–Cl 2.77 Å", "log10_prefactor": 12.4}, {"step": "2 Cl* → Cl2(g)", "note": "No minimum was found for Cl2*, whose pieces stand for it.", "rev-vdW-DF2": [4.49, 4.49, -31.2, -23.0, -17.3], "r²SCAN+rVV10": [5.29, 5.29, -39.7, -30.1, -23.3], "optB88-vdW": [4.47, 4.47, -31.0, -22.8, -17.1], "RPBE": [3.5, 3.5, -20.7, -14.3, -9.9], "log10_prefactor": 16.5}, {"step": "Ni* → Ni(s)", "reaction_energy_eV": {"rev-vdW-DF2": -1.17, "r²SCAN+rVV10": -1.26, "optB88-vdW": -1.11, "RPBE": -1.05}}]}]}, "competing_reactions": {"fastest_steps_of_each_reactant_and_ligand": {"NiCl2*": [{"step": "NiCl2* → NiCl* + Cl*", "values": "as above"}, {"step": "NiCl2* + H* → NiCl* + HCl*", "note": "Its top is the highest of several saddles.", "rev-vdW-DF2": [1.83, 1.87, -5.4, -1.8, 0.7], "r²SCAN+rVV10": [2.04, 2.1, -7.9, -3.9, -1.1], "optB88-vdW": [1.77, 1.78, -4.5, -1.0, 1.4], "RPBE": [1.53, 1.53, -1.3, 1.8, 3.9], "bonds_at_the_saddle": "Ni–Cl 3.53 Å, Cl–H 1.30 Å", "log10_prefactor": 14.6}, {"step": "NiCl2* → NiCl2(g)", "rev-vdW-DF2": [3.18, 3.18, -16.5, -10.7, -6.7], "r²SCAN+rVV10": [-17.1, -11.3, -7.2], "optB88-vdW": [3.14, 3.14, -16.1, -10.4, -6.4], "RPBE": [1.83, 1.83, -2.2, 1.1, 3.3], "log10_prefactor": 17.2}], "CH3OH*": [{"step": "CH3OH* → CH3OH(g)", "rev-vdW-DF2": [0.58, 0.58, 10.4, 11.3, 11.9], "r²SCAN+rVV10": [0.75, 0.75, 8.6, 9.8, 10.6], "optB88-vdW": [0.63, 0.63, 9.8, 10.8, 11.5], "RPBE": [0.0, 0.0, 13.0, 13.1, 13.1], "log10_prefactor": 16.4}, {"step": "CH3OH* → CH2OH* + H*", "rev-vdW-DF2": [0.05, 0.81, 5.7, 6.9, 7.7], "r²SCAN+rVV10": [0.02, 0.98, 5.4, 6.5], "optB88-vdW": [0.19, 0.91, 4.6, 6.0, 7.0], "RPBE": [0.42, 0.93, 4.5, 5.9, 6.9], "bonds_at_the_saddle": "C–H 1.56 Å", "log10_prefactor": 14.0}, {"step": "CH3OH* → CH3O* + H*", "rev-vdW-DF2": [-0.59, 0.9, 5.5, 6.9, 7.8], "r²SCAN+rVV10": [-0.82, 0.88, 5.8, 7.1, 8.0], "optB88-vdW": [-0.56, 0.95, 5.0, 6.4, 7.4], "RPBE": [-0.31, 1.06, 5.4, 6.6], "bonds_at_the_saddle": "O–H 1.31 Å", "log10_prefactor": 14.8}]}, "the_precursor_alone": {"about": "One dose and purge of the precursor on the clean face at 400 °C, in rev-vdW-DF2's simulation.", "gases_given_off_less_taken_up_per_nm2": {"NiCl2(g)": -6.2, "Cl2(g)": 2.3, "[NiCl2]2(g)": -0.019}, "left_on_each_nm2": {"Cl*": 7.7}, "doubt": "For its gases to leave at 400 °C, the model's crowding has to weaken their binding: Cl2's by at least 2.2 eV. On a real face they may stay, or react in another way.", "one_of_its_routes": "NiCl2(g) → Ni(s) + 2 Cl*", "steps": [{"step": "NiCl2(g) → NiCl2*", "values": "as above"}, {"step": "NiCl2* → NiCl* + Cl*", "values": "as above"}, {"step": "NiCl* → Ni* + Cl*", "values": "as above"}, {"step": "Ni* → Ni(s)", "values": "as above"}]}, "by_thermodynamics": {"about": "Each reactant's most favourable overall reaction by itself or with the film, whatever its rate, among the calculated solids and this network's gases, by rev-vdW-DF2's free energy at 300 °C.", "NiCl2": {"reaction": "NiCl2(g) → NiCl2(s)", "electronic energy, and free energy at 200, 300 and 400 °C with each gas at 1 bar, in eV": {"rev-vdW-DF2": [-2.03, -1.04, -0.84, -0.64], "r²SCAN+rVV10": [-2.61, -1.61, -1.41, -1.22], "optB88-vdW": [-2.18, -1.18, -0.99, -0.79], "RPBE": [-0.91, 0.09, 0.29, 0.48]}, "agreement": "The functionals disagree on the sign at 300 °C, where they differ by up to 1.70 eV, or 193% of its mean size."}, "CH3OH": {"reaction": "CH3OH(g) → 1/4 CO2(g) + 3/4 CH4(g) + 1/2 H2O(g)", "electronic energy, and free energy at 200, 300 and 400 °C with each gas at 1 bar, in eV": {"rev-vdW-DF2": [-0.68, -0.99, -1.04, -1.09], "r²SCAN+rVV10": [-0.7, -1.01, -1.06, -1.11], "optB88-vdW": [-0.68, -0.99, -1.04, -1.1], "RPBE": [-0.78, -1.09, -1.15, -1.2]}, "agreement": "The functionals agree on the sign at 300 °C, where they differ by up to 0.11 eV, or 10% of its mean size."}}, "decomposition_in_the_gas": {"method": "Single points in Gaussian bases in our DFT code, on PBE0-D3(BJ) structures, for the single steps that a search with the learned potential OrbMol-v2 found likeliest. Saddles have transition-state theory's rates, and bonds that break without one a ceiling, from rejoining at every collision. The rates are for 10 Pa of the vapour in 100 Pa of N2, and are forward ones alone, so less is lost where the products rejoin. Surfaces, chains and routes of several steps aren't counted, and can be far faster. Against 5 measured rates of silanes' and aluminium alkyls' eliminations at high pressure, the rates were off by a mean factor of 18.1 in ωB97M-V, 19.8 in PBE0-D3(BJ) and 86.0 in r²SCAN-D4. As free-energy barriers, in ωB97M-V, 8 differences between them of over 0.2 eV (0.68 on average) were 29% off, and 100% had the right sign. So ωB97M-V missed our pass mark (tenfold, with differences under 50% off and 85% right in sign). No transition metal's rate was checked, nor the slowing at low pressure. These rates aren't in the simulation.", "NiCl2": {"fastest_at_400_°C": "NiCl2 → NiCl + Cl", "doubts": ["These are the rates of the route through single NiCl2 alone, and neither the vapour's rate nor a ceiling on it: at 300 °C it's mostly oligomers, which may decompose far faster by themselves."], "log10 of the calculated channels' forward rate per second at 200, 300 and 400 °C": {"ωB97M-V": [-29.8, -21.9, -16.8], "PBE0-D3(BJ)": [-31.4, -23.2, -17.9], "r²SCAN-D4": [-35.1, -26.2, -20.6], "ωB97M(2)": [-28.6, -20.9, -16.0], "CCSD(T)": [-32.5, -24.1, -18.7]}, "notes_on_the_results": {"doubts": ["The splitting of Ni2Cl4 isn't counted as decomposition. In ωB97M-V, under 0.1% of the formula units in 10 Pa are single NiCl2 at 100 °C, and 96.7% at 400 °C. The total lacks their reactions with each other, and the oligomers' own channels."]}}, "CH3OH": {"fastest_at_400_°C": "CH3OH → CH3 + OH", "log10 of a ceiling on the calculated channels' forward rate per second at 200, 300 and 400 °C": {"ωB97M-V": [-27.2, -20.1, -15.0], "PBE0-D3(BJ)": [-26.3, -19.3, -14.4], "r²SCAN-D4": [-24.5, -17.9, -13.2], "ωB97M(2)": [-27.5, -20.3, -15.2], "CCSD(T)": [-26.8, -19.7, -14.8]}}}}, "simulated_growth": {"about": "Simulated every 25 °C. Growth is the metal's atoms a nm² in the last cycle, and counts from 0.15. It's unlimited, as in chemical vapour deposition, if it's over 30 or if a dose of the precursor by itself still deposits over a quarter as much after 200 to 1,900 s of it, on the shared steps, which lack any traps or routes that this cycle's add. That deposit may then still be changing, by tenfold or more. What one reactant deposits otherwise is named at about that share, and etching is a net loss of the metal. Such rates assume an endless supply of gas. Self-limited growth needn't be saturated, since the cycle may clear the residues that stop a reactant by itself. A window is where growth is self-limited, the metal's share of the deposit is within 9 at.% of the film's, the precursor doesn't go on depositing with its residues, and no foreign solid is named. One is named only if it's favoured at the end of every dose (in unlimited growth, of the precursor's), among the elements and the incomplete set of compounds, nearly all binary, that were calculated. The face also has to hold over one atom a nm² of each of its foreign elements, even if only in whole ligands, so a solid may be favoured within a window too. Of several, the one that gains most for each of its atoms is named, though another may be more stable. All four functionals put every checked deposition from a halide, a carbonyl or RuO4 too far uphill, by about half of its enthalpy's mean size, so a lack of growth, or etching, may be false even where they agree.", "doubt": "For this halide the functionals may err downhill. rev-vdW-DF2's enthalpy of NiCl2(g) → Ni(s) + Cl2(g) at 25 °C is 0.29 eV, 63% under CCSD(T)'s 0.78 (which uses the metal's measured sublimation), and optB88-vdW's is near it. So their growth, above all by the precursor alone, may be false or begin too cold. With no Hubbard U, rev-vdW-DF2 forms NiO from its elements with a static energy of -1.50 eV, 40% less in size than r²SCAN+rVV10's -2.51, so it may miss an oxide. In rev-vdW-DF2 NiCl2's dose is over 10,000 times its vapour pressure at 50 to 275 °C, so it would probably just condense there. The model doesn't let it, so any growth there may be false.", "rev-vdW-DF2": {"outcomes": {"50 to 150 °C": "no growth of Ni", "175 to 225 °C": "no growth of Ni, with solid NiCl2 favoured", "250 to 300 °C": "no growth of Ni", "325 to 450 °C": "unlimited growth", "475 to 650 °C": "unlimited growth, with solid C favoured"}, "°C": [100, 150, 200, 250, 300, 350, 400], "Ni in a cycle": [0, 0, 0, 0.0059, 0.054, 0.42, 2.4], "Ni from the precursor alone": [0.02, 0, 0, 0, 0.053, 0.41, 2.3], "at_300_°C_where_the_cycles_give_no_growth": {"left_on_each_nm2": {"Cl*": 8.2}, "most_limiting_step": "2 Cl* → Cl2(g), in the dose and purge of NiCl2. Its barrier on the bare face is 4.49 eV. Made ten times faster both ways, it raises the growth a few cycles later from 0.054 to 0.2, the most of 3 tried that pile up no residue. Over the last 20 of 200 more cycles the mean growth is 0.2 with that haste, and 0.054 without."}}, "r²SCAN+rVV10": {"outcomes": {"50 to 300 °C": "no growth of Ni, with solid NiCl2 favoured", "325 to 425 °C": "no growth of Ni", "450 to 475 °C": "self-limited growth", "500 °C": "self-limited growth, with solid C favoured", "525 to 600 °C": "no growth of Ni, with solid C favoured", "625 to 650 °C": "unlimited growth, with solid C favoured"}, "°C": [100, 150, 200, 250, 300, 350, 400], "Ni in a cycle": [0, 0, 0, 0, 0, 0, 0.036], "Ni from the precursor alone": [0.013, 0, 0, 0, 0, 0, 0], "at_400_°C_where_the_cycles_give_no_growth": {"left_on_each_nm2": {"Cl*": 8.0}, "most_limiting_step": "CH3OH* → CH3O* + H*, in the dose and purge of CH3OH. Its barrier on the bare face is 0.88 eV. Made ten times faster both ways, it raises the growth a few cycles later from 0.036 to 0.12, the most of 13 tried that pile up no residue. Over the last 20 of 200 more cycles the mean growth is 0.12 with that haste, and 0.036 without."}}, "optB88-vdW": {"outcomes": {"50 to 125 °C": "no growth of Ni", "150 to 250 °C": "no growth of Ni, with solid NiCl2 favoured", "275 to 325 °C": "no growth of Ni", "350 to 450 °C": "unlimited growth", "475 to 650 °C": "unlimited growth, with solid C favoured"}, "°C": [100, 150, 200, 250, 300, 350, 400], "Ni in a cycle": [0, 0, 0, 0, 0.029, 0.23, 1.1], "Ni from the precursor alone": [0.017, 0, 0, 0, 0.028, 0.22, 1.1], "at_325_°C_where_the_cycles_give_no_growth": {"left_on_each_nm2": {"Cl*": 8.2}, "most_limiting_step": "2 Cl* → Cl2(g), in the dose and purge of NiCl2. Its barrier on the bare face is 4.47 eV. Made ten times faster both ways, it raises the growth a few cycles later from 0.084 to 0.33, the most of 2 tried that pile up no residue. Over the last 20 of 200 more cycles the mean growth is 0.33 with that haste, and 0.084 without."}}, "RPBE": {"outcomes": {"50 to 625 °C": "no growth of Ni", "650 °C": "unlimited growth"}, "°C": [100, 150, 200, 250, 300, 350, 400], "Ni in a cycle": [0, 0, 0, 0, 0, 0, 0.013], "Ni from the precursor alone": [0, 0, 0, 0, 0, 0, 0], "at_400_°C_where_the_cycles_give_no_growth": {"left_on_each_nm2": {"Cl*": 2.6}, "most_limiting_step": "CH3OH* → CH2OH* + H*, in the dose and purge of CH3OH. Its barrier on the bare face is 0.93 eV. Made ten times faster both ways, it raises the growth a few cycles later from 0.013 to 0.098, the most of 12 tried that pile up no residue. Over the last 20 of 200 more cycles the mean growth is 0.098 with that haste, and 0.013 without."}}, "rev-vdW-DF2, if every adsorbate crowds every other": {"50 to 150 °C": "no growth of Ni", "175 to 225 °C": "no growth of Ni, with solid NiCl2 favoured", "250 to 300 °C": "no growth of Ni", "325 to 475 °C": "unlimited growth", "500 to 650 °C": "unlimited growth, with solid C favoured"}, "rev-vdW-DF2, if a metal atom can join or leave the film with one halogen, as at a kink": {"50 to 75 °C": "no growth of Ni", "100 to 225 °C": "no growth of Ni, with solid NiCl2 favoured", "250 to 275 °C": "no growth of Ni", "300 °C": "unlimited growth, with solid NiCl2 favoured", "325 to 450 °C": "unlimited growth", "475 to 650 °C": "unlimited growth, with solid C favoured"}}, "one_simulated_cycle": {"about": "Cycle 27 of rev-vdW-DF2's simulation at 325 °C, on each nm². Only the largest amounts are given.", "doses": [{"dose": "NiCl2", "gases_given_off_less_taken_up": {"NiCl2(g)": -0.16, "Cl2(g)": 0.15, "[NiCl2]2(g)": -0.007}, "left_after_its_purge": {"Cl*": 8.2}}, {"dose": "CH3OH", "gases_given_off_less_taken_up": {"NiCl2(g)": 0.018}, "left_after_its_purge": {"Cl*": 8.2}}]}, "simulated_window_up_to_400_°C": {"rev-vdW-DF2": "none", "r²SCAN+rVV10": "none", "optB88-vdW": "none", "RPBE": "none", "agreement": "No functional has one.", "rev-vdW-DF2, if every adsorbate crowds every other": "none", "rev-vdW-DF2, if a metal atom can join or leave the film with one halogen, as at a kink": "none"}}